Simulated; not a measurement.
{"formula": "CsGeI3", "space_group": "R3m", "property": "an insulator's quasiparticle gap, as photoemission measures it", "method": {"name": "G₀W₀, starting from the crystal as relaxed in r²SCAN+rVV10", "program": "dft", "settings": {"start": "HSE06"}, "as_run": ["G₀W₀ from HSE06, by the DFT code, on the structure that r²SCAN+rVV10 relaxed in the DFT code, with the screening's full dependence on frequency and without spin–orbit coupling or phonons."], "by_quantity": ["band gap, least direct gap: G₀W₀ from HSE06"], "in_general": "One step of many-body perturbation theory corrects a starting functional's band edges for screened exchange and correlation. Excitons, phonons and spin–orbit coupling, which usually lower absorption edges, are left out. Started from r²SCAN it averaged 0.1 eV above 24 simple solids' measured gaps, and started from HSE06 0.3, scattering by 0.2. From r²SCAN, shallow filled d levels left gaps too narrow, by 1.4 eV in CuCl and 0.5 in ZnO, probably partly because our basis is incomplete. The DFT code calculates the quasiparticle levels. Our own scripts extrapolate them in plane waves and k-points, interpolate the corrections onto the crystal's denser bands, and for heavy atoms may estimate spin–orbit coupling from its effect in r²SCAN."}, "notes": ["G₀W₀ from HSE06, by the DFT code, on the structure that r²SCAN+rVV10 relaxed in the DFT code, with the screening's full dependence on frequency and without spin–orbit coupling or phonons."], "structure": {"cell": {"a": 8.322, "c": 10.51}, "sites": [["Cs", "3a", 0, 0, 0], ["Ge", "3a", 0, 0, 0.4682], ["I", "9b", 0.1657, 0.8343, 0.3367]], "relaxed_in": "r²SCAN+rVV10", "starting_structure": "a measured one from the Crystallography Open Database"}, "values": {"band_gap_by_G₀W₀_from_HSE06_in_eV": 1.52, "least_direct_gap_by_G₀W₀_from_HSE06_in_eV": 1.52, "excess_of_the_least_direct_gap_over_the_band_gap_by_G₀W₀_from_HSE06_in_eV": 0}, "notes_on_the_results": {"notes": ["Band gap by G₀W₀: 1.52 eV, direct, at the zone-boundary point k = (0, 0, 1.5). Here k is in the reciprocal axes of the conventional cell.", "In HSE06, G₀W₀'s two edge states lie 1.09 eV apart. With bare exact exchange in place of HSE06's exchange and correlation they would lie 4.7 eV apart, so screening takes back 3.2 eV. The quasiparticles' weights Z are 0.78 at the top and 0.78 at the bottom.", "Convergence: 128 k-points, with the screening and the empty bands cut off at 100 eV, give an unconverged 1.43 eV. Extrapolating the mesh, from 64 and 128 points, changes that by −0.05 eV. Extrapolating the basis, by runs with harder PAW files and cutoffs of up to 260 eV on a coarser mesh, from r²SCAN, and by a remainder that is fitted to higher cutoffs in small cells, changes it by +0.14 eV. The numerical error is about ±0.07 eV, mostly from the basis.", "Spin–orbit coupling narrows r²SCAN's gap by 0.11 eV."], "on_the_method": {"caveats": ["The numerical error is about ±0.07 eV, mostly from the basis."], "uncertainty_of_the_calculation": {"band gap": "0.07 eV"}}}, "run_times": {"this_calculation": ["G₀W₀@HSE06 quasiparticle energies with their ground state (5 atoms, 32 k-points, 514 bands, 100 eV screening cutoff): 76 min on 4 vCPUs (Intel Xeon).", "G₀W₀@HSE06 quasiparticle energies with their ground state (5 atoms, 4×4×4 k-mesh, 514 bands, 100 eV screening cutoff): 5.9 min on 16 vCPUs (AMD EPYC).", "G₀W₀@HSE06 quasiparticle energies with their ground state (5 atoms, 128 k-points, 514 bands, 100 eV screening cutoff): 38 min on 60 vCPUs (AMD EPYC).", "G₀W₀@r²SCAN quasiparticle energies with their ground state, 4 runs (5 atoms, 2 k-points): from 32 s (514 bands, 100 eV screening cutoff) to 11 min (2,037 bands, 260 eV screening cutoff) on 4 vCPUs, summing to 16 min.", "r²SCAN+rVV10 single point with band energies (5 atoms, 108 k-points, bands at 19 k-points): 21 s on 4 vCPUs (Intel Xeon).", "r²SCAN single point, 2 runs (5 atoms): 8 s (54 k-points) and 11 s (196 k-points) on 4 vCPUs (Intel Xeon).", "r²SCAN single point with band energies, 4 runs (5 atoms, 108 k-points): from 6 s (bands at 2 k-points) to 27 s (bands at 101 k-points) on 4 vCPUs, summing to 51 s.", "r²SCAN+SOC single point with band energies (5 atoms, 80 k-points, with a search for the band edges over many further k-points): 56 s on 16 vCPUs (AMD EPYC).", "Together these used 46 vCPU-hours."]}}